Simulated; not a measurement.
{"formula": "SrRh", "space_group": "P6_3/mmc", "property": "relaxed structure and formation energy", "method": {"name": "r²SCAN", "program": "dft", "known_error": "On alloys and other crystals with few anions or none in our tests, it missed measured formation enthalpies by 0.05 eV per atom and volumes by 1.5% on average. Its competing phases and elements may have used one too. Put on one zero, their energies agreed within 0.13 meV per atom in nine of ten, but about one magnetic run in fifty ended in another state."}, "notes": ["A learned potential took the relaxation's first steps, and DFT finished it. No distortion of lower symmetry was looked for, except any that an order of spins or orbitals brings, so the crystal may be unstable against one.", "The hull is built from a list of measured and predicted phases of these elements, in the same method. Most of those were relaxed by a learned potential and then loosely by DFT, which in a few left the potential's cell as it was.", "In our tests the cohesive energies of 22 transition metals missed by 0.4 eV per atom on average, and a compound carries its elements' errors in proportion.", "The states at the Fermi level are averaged over about 0.1 eV.", "The formation energy is relative to fcc Sr (ferromagnetic in r²SCAN, unlike the real metal; the moments lower that metal by about 8 meV per Sr atom) and fcc Rh."], "values": {"formation_energy_eV_per_atom": -0.237, "energy_above_hull_meV_per_atom": 4, "cohesive_energy_eV_per_atom": 3.86, "band_gap_eV": 0.0, "states_at_fermi_level_per_eV_per_atom": 0.35, "unenhanced_sommerfeld_coefficient_mJ_per_K2_per_mol_of_atoms": 0.82, "density_g_per_cm3": 5.79, "volume_Å3_per_atom": 27.33, "magnetic_order": "none", "dimensions_of_bonding": 3, "is_polar": false, "nearest_neighbours_Å": {"Rh–Rh": 2.42, "Sr–Rh": 3.19}, "neighbours": {"Sr": "6 Rh at 3.19 Å and 6 Sr at 3.81 Å", "Rh": "2 Rh at 2.42 Å (180° apart) and 6 Sr at 3.19 Å"}, "lowest_mixture_of_other_formulas": [{"formula": "SrRh2", "space_group": "Fd-3m", "share_of_atoms": 0.562, "formation_energy_eV_per_atom": -0.278, "structure_is_from": "the Materials Project"}, {"formula": "Sr5Rh2", "space_group": "C2/c", "share_of_atoms": 0.438, "formation_energy_eV_per_atom": -0.195, "structure_is_from": "Alexandria"}], "energy_above_that_mixture_meV_per_atom": 4}, "structure": {"cell": {"a": 5.108, "c": 4.838}, "sites": [["Sr", "2c", "1/3", "2/3", 0.25], ["Rh", "2a", 0, 0, 0]], "relaxed_in": "r²SCAN", "before_relaxation": {"source": "a calculated one from the Alexandria database", "space_group": "P6_3/mmc", "cell": {"a": 5.1, "c": 4.94}, "sites": [["Sr", "2c", "1/3", "2/3", 0.25], ["Rh", "2a", 0, 0, 0]]}}, "notes_on_the_results": {"notes": ["Another structure of this formula, one from Alexandria in space group Cmcm, lies 1 meV per atom below the crystal, which counts as a tie, and has nearly the same volume.", "No lower state came from starting with parallel spins. The first, coarse run had moments, which died in the relaxation."]}, "run_times": {"relaxation_and_ground_state": ["The learned potential PET-MAD, first guess at the structure, which DFT may not use (4 atoms): 13 s on 4 vCPUs (Intel Xeon).", "r²SCAN single point, 4 runs (4 atoms): from 7 s (5×5×5 k-mesh, spin-polarised) to 10 s (392 k-points, spin-polarised, light settings) on 4 vCPUs (AMD EPYC), summing to 32 s.", "r²SCAN relaxation, 2 runs (4 atoms, 8×8×8 k-mesh, spin-polarised, 5 steps): 15 to 24 s each on 4 vCPUs (AMD EPYC).", "r²SCAN relaxation (4 atoms, 2,366 k-points, 4 steps): 9 s on 16 vCPUs (AMD EPYC).", "r²SCAN single point with band energies (4 atoms, 8×8×8 k-mesh, bands at 188 k-points): 13 s on 4 vCPUs (AMD EPYC).", "Together these used 8.9 vCPU-minutes."]}}